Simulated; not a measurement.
{"formula": "HfNi", "space_group": "Cmcm", "property": "Raman spectrum", "method": {"name": "harmonic modes at Γ, from force constants by perturbation theory in r²SCAN", "program": "The DFT code, with our own scripts for the modes and their symmetries", "known_error": "In our tests on 8 metals, half of 23 measured Raman lines were met within 2.1%, but three were 13 to 15% off."}, "notes": ["The lines' areas aren't calculated.", "The k-points can move a metal's low modes far: in our tests a denser mesh raised one by half in one metal, and made a large imaginary one real in another.", "The values leave out spin–orbit coupling."], "caution": "Some of these results are doubtful; see the notes after them.", "values": {"lines_allowed_by_symmetry": 6, "strongest_line_cm-1": null, "strongest_line_percent_of_area": null, "strongest_line_efficiency_1e-9_per_cm_per_sr": null, "total_efficiency_1e-9_per_cm_per_sr": null, "lines": [{"frequency_cm-1": 92, "symmetry": "B1g", "kinetic_energy_and_motion": "Hf 96%"}, {"frequency_cm-1": 114, "symmetry": "B3g", "kinetic_energy_and_motion": "Hf 94%"}, {"frequency_cm-1": 137, "symmetry": "Ag", "kinetic_energy_and_motion": "Hf 98%"}, {"frequency_cm-1": 182, "symmetry": "B1g", "kinetic_energy_and_motion": "Ni 96%"}, {"frequency_cm-1": 208, "symmetry": "Ag", "kinetic_energy_and_motion": "Ni 98%"}, {"frequency_cm-1": 228, "symmetry": "B3g", "kinetic_energy_and_motion": "Ni 94%"}], "optical_modes_by_where_symmetry_allows_them": {"Raman": "2Ag + 2B1g + 2B3g", "infrared": "B1u + B2u + B3u"}}, "structure": {"cell": {"a": 3.214, "b": 9.832, "c": 4.046}, "sites": [["Hf", "4c", 0, 0.1395, 0.25], ["Ni", "4c", 0, 0.4163, 0.25]], "relaxed_in": "r²SCAN", "starting_structure": "a calculated one from the Materials Project"}, "ground_state": {"method": "r²SCAN", "program": "dft", "energy_above_hull_meV_per_atom": 0, "magnetic_order": "none"}, "notes_on_the_results": {"notes": ["In r²SCAN the crystal has no gap, so any laser would be in resonance.", "A separate calculation of its harmonic spectrum, by frozen waves, found no imaginary mode at its own wavevectors."]}, "run_times": {"this_property": ["r²SCAN DFPT Γ-point phonons with their ground state (4 atoms, 3,300 k-points): 7.9 min on 16 vCPUs (AMD EPYC)."]}}